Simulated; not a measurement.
{"formula": "TaMnCoIr", "space_group": "Pmmm", "property": "Mössbauer parameters", "of": {"nucleus": "193Ir"}, "method": {"name": "r²SCAN", "program": "dft", "known_error": "These runs use the DFT code's usual PAW data, as the ground state did."}, "notes": ["The hyperfine field rests on the calculated magnetic order, leaves out its orbital and dipolar parts, which can be as large, and isn't given as a value. It has hardly been tested at this nucleus, and may be several times off.", "Spin–orbit coupling is left out, which can move the gradients at and beside Ta and Ir. In our tests it moved some heavy elements' by next to nothing, and Bi's in Bi₂Se₃ by over half.", "The gradients are those of the magnetic state, whose order, uneven filling of the orbitals or slight distortion can give a site a gradient or an asymmetry that the structure's symmetry forbids.", "The remaining notes are on the crystal's structure and ground state.", "r²SCAN puts the magnetic metals Cr, Fe and Co too low in energy beside many of their compounds, so one that has been made can seem unstable, most of all where that element is among its competing phases.", "r²SCAN can give a metal moments that are too large, or that the real one lacks, and can choose the wrong order."], "caution": "The crystal's structure or ground state is in some doubt; see the notes after the results.", "structure": {"cell": {"a": 3.093, "b": 4.349, "c": 4.305}, "sites": [["Ta", "1a", 0, 0, 0], ["Mn", "1g", 0, 0.5, 0.5], ["Co", "1f", 0.5, 0.5, 0], ["Ir", "1d", 0.5, 0, 0.5]], "relaxed_in": "r²SCAN", "starting_structure": "a calculated one from the Alexandria database"}, "values": {"sites": {"Ir": {"isomer_shift_mm_per_s": 1.39, "quadrupole_splitting_mm_per_s": 2.5, "Vzz_1e21_V_per_m2": 16.1, "asymmetry": 0.18, "Vzz_axis": "along a", "contact_hyperfine_field_T": null}}}, "ground_state": {"method": "r²SCAN", "program": "dft", "energy_above_hull_meV_per_atom": 63, "magnetic_order": "ferromagnetic"}, "notes_on_the_results": {"notes": ["The parameters are for atoms at rest. Velocities are for the γ ray of 73 keV. The splitting has the sign of eQVzz, for the ground level's tabulated quadrupole moment Q of +751 mb (Stone, IAEA, INDC(NDS)-0833, 2021).", "At Ir the calculation gives a contact hyperfine field of −11.8 T, counted as positive along the crystal's net spin moment.", "By Löwdin's projections in the DFT code, Ir's d orbitals hold 8.00 electrons, and dxy + dx²−y² − (dxz + dyz)/2 − dz² is +0.01, with z along the axis of Vzz. These counts move charge from anions to cations, so they compare only between sites with like neighbours, and to about 0.03 electron. A positive imbalance makes Vzz more positive, but uneven p orbitals, which aren't counted, often outweigh it.", "The isomer shift is against Ir metal, from the density at the nucleus by a straight line that is fitted to the measured shifts of 7 sites. So few sites make the known error itself unsure, and five of them are complex ions, which we calculated in salts of our own choice.", "The remaining notes are on the crystal's structure and ground state.", "The crystal's relaxation moved far from the starting structure."]}, "run_times": {"this_property": ["r²SCAN single point with electric field gradients (4 atoms, 16,848 k-points, spin-polarised): 65 s on 16 vCPUs (Intel Xeon).", "r²SCAN single point with electric field gradients on a coarser k-mesh as a check (4 atoms, 6,916 k-points, spin-polarised): 47 s on 16 vCPUs (Intel Xeon).", "r²SCAN single point (4 atoms, 3,630 k-points, spin-polarised): 23 s on 16 vCPUs (AMD EPYC).", "Together these used 36 vCPU-minutes."]}}